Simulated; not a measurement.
{"formula": "Nb2Co3Pt2", "space_group": "C2/m", "property": "Bader charges", "method": {"name": "r²SCAN, with Bader's analysis of the density", "program": "our DFT code", "known_error": "In our tests on over 100 crystals, our DFT code's and VASP's mean charges of an element differed by 0.01 e in the median, and by about 0.3 e at most, in perchlorates, where our DFT code's match a calculation with all the electrons."}, "notes": ["Sites are numbered by element in the order of the structure's list, and are given only where an element's atoms differ by 0.05 e or more.", "A Bader charge is not an oxidation state: in a salt it's usually smaller, and in an alloy it also counts how the atoms share the space.", "Our own script averages the atoms' charges, and gives any maximum of the density on a bond between two like atoms of a non-metal or metalloid to those atoms.", "Electrons between the atoms, as in an electride, count as an atom's unless the density has a maximum there.", "The values leave out spin–orbit coupling.", "The remaining notes are on the crystal's structure and ground state.", "r²SCAN puts the magnetic metals Cr, Fe and Co too low in energy beside many of their compounds, so one that has been made can seem unstable, most of all where that element is among its competing phases.", "r²SCAN can give a metal moments that are too large, or that the real one lacks, and can choose the wrong order."], "caution": "The crystal's structure or ground state is in some doubt; see the notes after the results.", "structure": {"cell": {"a": 8.628, "b": 3.755, "c": 6.086, "beta": 98.78}, "sites": [["Nb", "4i", 0.4173, 0, 0.259], ["Co", "2a", 0, 0, 0], ["Co", "4i", 0.2918, 0, 0.8729], ["Pt", "4i", 0.1399, 0, 0.4156]], "relaxed_in": "r²SCAN", "starting_structure": "a calculated one from the Alexandria database"}, "values": {"mean_charges_e": {"Nb": 1.35, "Co": -0.2, "Pt": -1.05}, "charges_of_unlike_sites_e": {"Co1": -0.11, "Co2": -0.24}, "mean_basin_volumes_Å3": {"Nb": 12.4, "Co": 12.0, "Pt": 18.3}}, "ground_state": {"method": "r²SCAN", "program": "our DFT code", "energy_above_hull_meV_per_atom": 88, "magnetic_order": "ferromagnetic", "kind_of_order_is_decided_in_this_method": false}, "notes_on_the_results": {"notes": ["The remaining notes are on the crystal's structure and ground state.", "The magnetic order is undecided, since the lowest states are too close to rank with confidence."]}, "run_times": {"this_property": ["Our DFT code, r²SCAN single point with Bader charges (7 atoms, 960 k-points, spin-polarised): 59 s on 16 vCPUs (AMD EPYC)."]}}